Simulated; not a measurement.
{"fragment": "NH3", "formula": "H3N", "face": "D0₂₃-ZrAl₃(110)", "about": "Part of a network of reactions for the thermal atomic layer deposition of ZrAl3 on itself. The slab was cut from the crystal at rev-vdW-DF2's lattice (a = 4.007, c = 17.296 Å), and is 8.6 Å thick, with its lowest 57% of atoms held and Al outermost. In rev-vdW-DF2 it had the lowest surface energy of 26 endings of 5 low-index faces that aren't polar, each in its smallest cell, at chemical potentials midway between those of the film's equilibria with its two neighbouring solids. In rev-vdW-DF2's tests of this slab with Cl, CO and an adatom, a finer k-mesh than the energies' moved an energy of adsorption by up to 0.03 eV (1.9%), a wider cell (where the site was the same) by 0.01 eV (0.7%), and more held layers by 0.05 eV (3.6%), where the percentages are of those energies' mean size. The film is taken to be this form of the crystal, though it may grow in another, or be amorphous.", "method": "Plane-wave PAW DFT. rev-vdW-DF2 made the structures and vibrations, from starts that learned potentials proposed, and r²SCAN+rVV10, optB88-vdW and RPBE are single points on those structures. optB88-vdW is close kin to rev-vdW-DF2, so their agreement shows little, and RPBE has no dispersion, so it binds large fragments too weakly. A star marks what is adsorbed. Each fragment is alone in its cell on a clean face, where a film that grows is crowded and rough. Energies are electronic, with no zero-point energy unless they say so. The slab is Al66Zr18, with its lowest 48 atoms held, in a cell of 1.47 nm² by 25 Å, with a dipole correction. Its k-mesh is 2×2 shifted for structures and 3×3 shifted for energies, which are extrapolated from a Gaussian smearing of 0.2 eV. Each energy had a search for lower electronic states. rev-vdW-DF2's also tested for a magnet, and the other methods have spin only where it found one. Free molecules and solids were relaxed in rev-vdW-DF2 too, in cells and meshes of their own, and each method has one cutoff for them and the slab. Atoms count as bonded within 1.22 times the sum of their covalent radii plus 0.1 Å, and hollows of different stacking aren't told apart. Wavenumbers are with the slab held still, so by the reduced mass the stretch of a bond to one of its atoms is too low, by up to about half where that atom is much the lighter.", "search": "The learned potential PET-MAD relaxed 32 starts, which were made by docking it at random sites. It then tried 16 changes to the lowest. Another learned potential relaxed 96 more starts. DFT relaxed 3 of the proposed structures.", "known_errors": ["Against 9 binding energies of H, O and small molecules on Ru, Rh and Ir, derived from measurements, the mean absolute error was 0.33 eV (29% of the mean size) in rev-vdW-DF2, 0.49 (43%) in r²SCAN+rVV10, 0.33 (29%) in optB88-vdW and 0.29 (25%) in RPBE. In rev-vdW-DF2, all of them were too strong. RPBE's error is mostly that of NH₃ and two alkanes, which it binds too weakly or not at all. In rev-vdW-DF2, 7 differences between them of over 0.2 eV (0.61 on average) were 25% off, and 100% had the right sign. So rev-vdW-DF2 missed our pass mark (0.2 eV and 25%, with differences under 50% off and 85% right in sign). Trends between faces are barely tested. No measured case had a halogen, a precursor or a large ligand, or was on Mo or a compound.", "A random 75 early fragments were searched again, about three times as hard and from another seed. In rev-vdW-DF2 that found a state over 0.1 eV lower (3% of a mean formation energy) in 6 of them, by at most 0.8 eV. The larger ones among them had had about 50 to 65 starts on PET-MAD, where later ones have 112."], "adsorption_energy_eV": {"reaction": "NH3(g) → NH3*", "rev-vdW-DF2": -0.93, "r²SCAN+rVV10": -1.03, "optB88-vdW": -0.92, "RPBE": -0.61, "range": "0.42 eV, 48% of their mean size (0.11 eV without RPBE)", "signs": "agree"}, "desorption": {"about": "Whole, by detailed balance with an ideal gas, assuming that every collision sticks with no barrier, on 15 sites a nm². It may react sooner. The adsorbate's atoms vibrate harmonically on a rigid slab, with imaginary modes and those under 50 cm⁻¹ raised to that, which understates the entropy of what is loosely bound.", "°C": [200, 300, 400], "rev-vdW-DF2_zero_point_change_on_adsorbing_eV": 0.1, "free_energy_of_adsorption_at_10_Pa_eV": {"rev-vdW-DF2": [0.17, 0.38, 0.58], "r²SCAN+rVV10": [0.07, 0.28, 0.48], "optB88-vdW": [0.17, 0.38, 0.59], "RPBE": [0.48, 0.69, 0.9]}, "log10_rate_constant_per_s": {"rev-vdW-DF2": [6.1, 7.6, 8.6], "r²SCAN+rVV10": [5.0, 6.7, 7.8], "optB88-vdW": [6.1, 7.6, 8.6], "RPBE": [9.4, 10.3, 11.0], "range": [4.4, 3.6, 3.2], "range_without_RPBE": [1.1, 0.9, 0.8]}}, "in_rev-vdW-DF2": {"bonded": "N to 1 Al", "bonds_to_the_slab_Å": {"N1–Al(s)": [2.09]}, "own_bonds_Å": {"N1–H2": 1.03, "N1–H3": 1.03, "N1–H4": 1.03}, "bader_charge_e": -0.05, "bader_charges_e": {"N1": -1.21, "H2": 0.39, "H3": 0.38, "H4": 0.39}, "work_function_eV": {"clean": 4.21, "with_it": 3.61}, "largest_move_of_a_slab_atom_Å": 0.13, "wavenumbers_cm-1": "52 62 116 301 573 589 1195 1580 1582 3294 3412 3415", "structure_Å": "N1 0.00 0.00 1.91; H2 -0.96 0.02 2.27; H3 0.50 0.79 2.33; H4 0.44 -0.87 2.23; Al(s) 0.01 0.06 -0.18"}, "run_times": ["a search for a fragment's poses with the learned potential PET-MAD (88 atoms): 113 s on 16 vCPUs (Intel Xeon).", "relaxations with a learned potential, and not DFT (88 atoms): 8 s on one shared H100.", "rev-vdW-DF2 relaxation of a slab, 4 runs (84 to 88 atoms): 34 to 142 s each on 16 vCPUs (AMD EPYC, Intel Xeon).", "rev-vdW-DF2 single point on a slab, with a search for lower electronic states, 3 runs (84 to 88 atoms): 63 to 514 s each on 16 vCPUs (AMD EPYC, Intel Xeon).", "r²SCAN+rVV10 single point on a slab, with a search for lower electronic states, 2 runs (84 to 88 atoms): 99 to 298 s each on 16 vCPUs (AMD EPYC, Intel Xeon).", "optB88-vdW single point on a slab, with a search for lower electronic states, 2 runs (84 to 88 atoms): 44 to 56 s each on 16 vCPUs (AMD EPYC).", "RPBE single point on a slab, with a search for lower electronic states, 2 runs (84 to 88 atoms): 31 to 56 s each on 16 vCPUs (AMD EPYC, Intel Xeon).", "rev-vdW-DF2 force constants of an adsorbate by finite differences in the DFT code (88 atoms): 383 s on 16 vCPUs (AMD EPYC)."]}